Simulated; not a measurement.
{"step": "SiH2I2* → SiHI2* + H*", "covered_by": "Cl*, 12 in the cell, or 8.9 a nm²", "face": "Mo₃Si(110)", "about": "Part of a network of reactions for the thermal atomic layer deposition of Mo3Si on itself. The slab was cut from the crystal at rev-vdW-DF2's lattice (a = 4.891 Å), and is 6.7 Å thick, with its lowest 44% of atoms held and Si outermost. In rev-vdW-DF2 it had the lowest surface energy of 15 endings of 5 low-index faces that aren't polar, each in its smallest cell, at chemical potentials midway between those of the film's equilibria with its two neighbouring solids. In rev-vdW-DF2's tests of this slab with Cl, CO and an adatom, a finer k-mesh than the energies' moved an energy of adsorption by up to 0.008 eV (0.5%), a wider cell (where the site was the same) by 0.005 eV (0.3%), and more held layers by 0.05 eV (3.1%), where the percentages are of those energies' mean size.", "method": "Plane-wave PAW DFT in our DFT code. rev-vdW-DF2 made the structures and vibrations, from starts that learned potentials proposed, and r²SCAN+rVV10, optB88-vdW and RPBE are single points on those structures. optB88-vdW is close kin to rev-vdW-DF2, so their agreement shows little. RPBE has no dispersion, so it binds large fragments too weakly, to the slab and to each other. A star marks what is adsorbed. Energies are electronic, with no zero-point energy unless they say so. PET-MAD ran with D3 dispersion. The slab is Mo48Si24, with its lowest 32 atoms held, in a cell of 1.35 nm² by 27.5 Å, with a dipole correction. Its k-mesh is 2×2 shifted for structures and 3×3 shifted for energies, which are extrapolated from a Gaussian smearing of 0.2 eV. Each energy had a search for lower electronic states. rev-vdW-DF2's also tested for a magnet, and the other methods have spin only where it found one. In a bond or a structure the slab's atoms are marked (s) and the layer's (l), and z is from the slab's highest atom under the layer alone. Atoms count as bonded within 1.22 times the sum of their covalent radii plus 0.1 Å, and hollows of different stacking aren't told apart. Wavenumbers are with the slab held still, so by the reduced mass the stretch of a bond to one of its atoms is too low, by up to about half where that atom is much the lighter. The layer is held still too, so the stretch of a heavy atom's bond to one of its light atoms can be several times too low. The layer's copies are spectators, and whatever the equation names is added to them. Every structure has that same count, which stay whole on the slab but are arranged anew, and its energy is taken against the layer alone, as its own search arranged it, which needn't be the lowest way. What is added can squeeze the spectators into the rest of a small cell, which can cost more than on a wide face at this coverage. Only a metal atom that is added, bare or in a complex, may bond to spectators, and not if one of its ligands is their like. Any other bond to one counts as another species, and so as another step. Whether such a layer would form, or last at a process's temperature, isn't tested here. Each reactant and product is at its lowest found, in a cell of its own with the whole layer. But SiH2I2* was sought by landing the free molecule, so a lower form may lie behind a barrier. A path may pass through such a form, and the values still count from the given one.", "the_layer_alone_in_rev-vdW-DF2": {"copies_by_their_bonds": {"Cl to 1 Mo": 4, "Cl to 1 Si": 4, "Cl to 1 Mo and 1 Si": 4}}, "search": "The learned potential PET-MAD began 18 scans and 40 guesses with the bonds half made, tried tops in 112 further arrangements of the spectators, and refined the lowest. DFT tried 1 of its lowest paths, and a lower one may exist. Moves between sites, of the spectators too, are taken to be faster than the step.", "known_errors": ["Against 15 barriers of small molecules on Ru, Rh, Ir and NiAl, derived from measurements (three are those of functionals that match molecular beams, one of them RPBE), the mean absolute error was 0.41 eV (46% of the mean size) in rev-vdW-DF2, 0.50 (55%) in r²SCAN+rVV10, 0.35 (39%) in optB88-vdW and 0.16 (18%) in RPBE. On average rev-vdW-DF2 put the 7 from the gas 0.56 eV (77%) too low, the 5 splittings on the surface 0.29 eV (31%) too low and the 3 recombinations 0.28 eV (22%) too high. In rev-vdW-DF2, 29 differences between them of over 0.2 eV (0.87 on average) were 58% off, and 86% had the right sign. So rev-vdW-DF2 missed our pass mark (0.2 eV and 25%, with differences under 50% off and 85% right in sign). RPBE met it. Trends between faces are barely tested. No measured case had a halogen, a precursor or a large ligand, or was on Mo or a silicide.", "That check is of clean faces. Among spectators only two values were checked, water's binding among O on Ru and CO's barrier to burning among O on Rh (with 0.44 of a layer, against the measured 0.5), and the mean absolute error was 0.18 eV (20% of the mean size) in rev-vdW-DF2, 0.33 (37%) in r²SCAN+rVV10, 0.18 (21%) in optB88-vdW and 0.27 (30%) in RPBE. These are too few for a pass.", "A lower arrangement may exist. A fragment that is no step's reactant has seldom had such a start.", "Of 161 random states and tops on covered faces, a search twice as long from another seed found one lower by over 0.1 eV for 29 (18%), by 1.12 eV at most, and only a higher one for 25. It found one for 1 of the 2 that had none.", "In 14 random cases with no spin in the narrower cells, VASP's r²SCAN+rVV10 gave the saddles' heights over their two ends within 0.008 eV of this program's on average (1.0% of their mean size), and 0.04 eV at worst."], "outcome": "The top is a saddle that was converged on DFT's forces, with a negative curvature along its mode. DFT relaxations from its two sides gave the structures before and after it. Those could stop at 0.05 eV/Å, so either may be a shelf and no true minimum.", "top_above_the_reactants_eV": {"covered": {"r²SCAN+rVV10": 2.68, "optB88-vdW": 2.73, "RPBE": 3.88}, "clean": {"rev-vdW-DF2": 0.1, "r²SCAN+rVV10": 0.14, "optB88-vdW": 0.1, "RPBE": 0.1}}, "top_above_the_free_molecule_eV": {"covered": {"r²SCAN+rVV10": 2.27, "optB88-vdW": 2.18, "RPBE": 4.08, "signs": "agree"}, "clean": {"rev-vdW-DF2": -1.77, "r²SCAN+rVV10": -1.82, "optB88-vdW": -1.64, "RPBE": -0.81}}, "top_above_the_products_eV": {"covered": {"r²SCAN+rVV10": 1.93, "optB88-vdW": 1.83, "RPBE": 2.55}, "clean": {"rev-vdW-DF2": 0.31, "r²SCAN+rVV10": 0.22, "optB88-vdW": 0.34, "RPBE": 0.01}}, "reaction_energy_eV": {"covered": {"rev-vdW-DF2": 0.81, "r²SCAN+rVV10": 0.75, "optB88-vdW": 0.9, "RPBE": 1.33, "range": "0.58 eV, 61% of their mean size (0.15 eV without RPBE)", "signs": "agree"}, "clean": {"rev-vdW-DF2": -0.21, "r²SCAN+rVV10": -0.08, "optB88-vdW": -0.24, "RPBE": 0.09}}, "rise_of_the_top_from_the_clean_face_eV": {"r²SCAN+rVV10": 4.09, "RPBE": 4.89, "signs": "agree"}, "rates": {"about": "By transition-state theory, at kT/h over the highest in free energy of the top and the two sides, with no tunnelling, diffusion or count of equivalent paths. Where two fragments meet, a constant is per site, and is to be multiplied by both coverages. The adsorbate's atoms vibrate harmonically on a rigid slab, with imaginary modes and those under 50 cm⁻¹ raised to that, which understates the entropy of what is loosely bound. They leave out the layer's own vibrations and the entropy of its arrangements.", "°C": [200, 300, 400], "forward": {"rev-vdW-DF2_zero_point_change_to_the_top_eV": -0.06, "rev-vdW-DF2_prefactor_over_the_top_at_300_°C_per_s": "5.5e+11", "log10_rate_constant_per_s": {"rev-vdW-DF2": [-13.8, -9.4, -6.2], "r²SCAN+rVV10": [-16.2, -11.3, -7.9], "optB88-vdW": [-16.7, -11.7, -8.2], "RPBE": [-28.9, -21.8, -16.8], "range": [15.1, 12.4, 10.6], "range_without_RPBE": [2.9, 2.3, 2.0]}}, "backward": {"rev-vdW-DF2_zero_point_change_to_the_top_eV": -0.03, "rev-vdW-DF2_prefactor_over_the_top_at_300_°C_per_s": "2.9e+12", "log10_rate_constant_per_s": {"rev-vdW-DF2": [-4.8, -1.8, 0.3], "r²SCAN+rVV10": [-7.9, -4.3, -1.8], "optB88-vdW": [-6.7, -3.4, -1.0], "RPBE": [-14.4, -9.7, -6.4], "range": [9.6, 7.9, 6.7], "range_without_RPBE": [3.1, 2.5, 2.1]}}, "from_the_gas": {"about": "Of an ideal gas that is trapped at every collision, and then either leaves or takes this step, on 15 sites a nm². It assumes a free way to where the path begins, which may be a ready hole in the layer, so the real chance may be orders of magnitude lower.", "collisions_per_site_and_s_at_10_Pa": [4800.0, 4400.0, 4000.0], "log10_chance_per_collision_if_the_way_in_is_free": {"rev-vdW-DF2": [-27.0, -23.0, -20.2], "r²SCAN+rVV10": [-29.2, -24.8, -21.8], "optB88-vdW": [-28.3, -24.1, -21.2], "RPBE": [-48.5, -40.8, -35.4], "range": [21.5, 17.8, 15.2], "range_without_RPBE": [2.2, 1.8, 1.6]}}}, "in_rev-vdW-DF2": {"apart": {"SiH2I2*": "it lies clear of the slab", "H*": "H to 2 Mo", "SiHI2*": "Si to 1 Si"}, "along_the_path": {"before": {"eV_against_the_top_on_the_structures_mesh": -1.52, "parting_Si2–H3_Å": 1.49, "bonded": "it lies clear of the slab"}, "top": {"eV_against_the_top_on_the_structures_mesh": 0.0, "parting_Si2–H3_Å": 1.75, "bonded": "Si to 1 Mo; H to 1 Mo"}, "after": {"eV_against_the_top_on_the_structures_mesh": -0.85, "parting_Si2–H3_Å": 2.91, "bonded": "I to 1 Si; Si to 1 Mo; H to 2 Mo"}}, "at_the_top": {"bonds_to_the_slab_Å": {"Si2–Mo(s)": [2.81], "H3–Mo(s)": [1.77]}, "own_bonds_Å": {"I1–Si2": 2.51, "Si2–H3": 1.75, "Si2–H4": 1.49, "Si2–I5": 2.48}, "bader_charge_e": -0.12, "bader_charges_e": {"I1": -0.4, "Si2": 1.68, "H3": -0.43, "H4": -0.61, "I5": -0.36}, "work_function_eV": {"the_layer_alone": 5.84, "with_it": 5.36}, "wavenumbers_cm-1": "18i 35 49 50 67 87 195 255 323 403 588 690 759 1649 2052", "to_the_nearest_spectators_Å": ["I5–Cl(l) 3.38", "Si2–Cl(l) 3.43", "I1–Cl(l) 3.55"], "structure_Å": "I1 0.00 0.00 3.59; Si2 1.47 -1.20 1.95; H3 0.00 -1.82 1.22; H4 2.29 -0.08 1.39; I5 3.07 -2.32 3.49; Mo(s) 0.40 -2.14 -0.48; Cl(l) 2.58 -4.93 1.39; Cl(l) -0.57 -3.74 3.00; Cl(l) -2.66 -0.75 1.36"}}, "notes": ["SiH2I2* is bound differently on the clean face (Si to 2 Mo and 2 Si; H to 1 Mo (×2)), so the two faces' values are of unlike states.", "In RPBE the reactant lies above the free molecule at this structure, so barriers and rates from that state mean little there."], "doubts": ["Some of these results are doubtful; see the notes after them."], "notes_on_the_results": {"doubts": ["On PET-MAD 7 of 56 starts of SiH2I2* broke up, so it may split where it reaches the slab, as most of those starts put it in a ready hole in the layer. Its state is only the lowest that stayed whole.", "In rev-vdW-DF2 2 of 5 starts of SiH2I2* on the clean face didn't stay as they were. The lowest of those became SiHI2* + H*, 0.04 eV below the given state, which may be short-lived.", "On PET-MAD 36 of 112 starts of SiH2I2* on the clean face broke up, so it may split as it lands. Its state is only the lowest that stayed whole.", "SiHI2*, with the layer, moves an atom of the slab by about 1.75 Å, so it doesn't simply lie on the face as that was cut.", "In rev-vdW-DF2 1 of 5 starts of SiHI2* on the clean face didn't stay as they were. The lowest of those became SiI2* + H*, 0.47 eV above the given state, which may be short-lived.", "The top, with the layer, moves an atom of the slab by about 1.3 Å, so it doesn't simply lie on the face as that was cut."]}, "run_times": ["a search for a fragment's layers with the learned potential PET-MAD (92 atoms): 3,029 s on 16 vCPUs (AMD EPYC).", "anneals by molecular dynamics, and relaxations with a learned potential, and not DFT (84 atoms): 100 s on one shared H100.", "relaxations with a learned potential, and not DFT (84 atoms): 2 s on one shared H100.", "rev-vdW-DF2 relaxation of a slab in our DFT code, 5 runs (84 atoms): 75 to 239 s each on 16 vCPUs (AMD EPYC, Intel Xeon).", "rev-vdW-DF2 single point on a slab in our DFT code, with a search for lower electronic states, 4 runs (84 to 89 atoms): 27 to 524 s each on 16 vCPUs (AMD EPYC, Intel Xeon).", "a search for a fragment's poses with the learned potential PET-MAD (77 atoms): 943 s on 16 vCPUs (AMD EPYC).", "a search for a step's saddles with the learned potential PET-MAD, 2 runs (77 to 89 atoms): 1,110 to 2,276 s each on 16 vCPUs (AMD EPYC).", "a search for a fragment's poses among spectators with the learned potential PET-MAD (89 atoms): 302 s on 16 vCPUs (AMD EPYC).", "rev-vdW-DF2 search for a saddle and its ends in our DFT code, with the learned potential PET-MAD choosing the steps (89 atoms): 1,261 s on 16 vCPUs (AMD EPYC).", "r²SCAN+rVV10 single point on a slab in our DFT code, with a search for lower electronic states, 2 runs (84 to 89 atoms): 194 to 223 s each on 16 vCPUs (AMD EPYC).", "optB88-vdW single point on a slab in our DFT code, with a search for lower electronic states, 2 runs (84 to 89 atoms): 58 to 154 s each on 16 vCPUs (AMD EPYC, Intel Xeon).", "RPBE single point on a slab in our DFT code, with a search for lower electronic states, 2 runs (84 to 89 atoms): 50 s each on 16 vCPUs (AMD EPYC).", "rev-vdW-DF2 force constants of an adsorbate by finite differences in our DFT code (89 atoms): 944 s on 16 vCPUs (Intel Xeon)."]}